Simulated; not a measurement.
{"formula": "CoIr", "space_group": "C2/m", "property": "magnetic moments under pressure", "method": {"name": "r²SCAN, from cells of slightly less and more volume with the shape and atoms relaxed, at 0 K", "program": "dft", "known_error": "In our tests of r²SCAN on three strongly magnetic metals, the net moment's fall with pressure was within 12% of the measured one in two of them, but three times too small in YFe₂, and in 29 crystals whose d ln m/d ln V was 1 or more, another meta-GGA found no magnetic order in half, and typically differed by a factor of two in the rest."}, "notes": ["The values leave out spin–orbit coupling.", "The remaining notes are on the crystal's structure and ground state.", "r²SCAN puts the magnetic metals Cr, Fe and Co too low in energy beside many of their compounds, so one that has been made can seem unstable, most of all where that element is among its competing phases.", "r²SCAN can give a metal moments that are too large, or that the real one lacks, and can choose the wrong order."], "values": {"log_moment_slope_with_log_volume": 1.25, "hydrostatic_bulk_modulus_GPa": 262}, "structure": {"cell": {"a": 9.545, "b": 2.675, "c": 4.535, "beta": 117.83}, "sites": [["Co", "4i", 0.1287, 0, 0.2965], ["Ir", "4i", 0.3765, 0, 0.2068]], "relaxed_in": "r²SCAN", "starting_structure": "a calculated one from the Alexandria database"}, "ground_state": {"method": "r²SCAN", "program": "dft", "energy_above_hull_meV_per_atom": 11, "magnetic_order": "ferromagnetic"}, "notes_on_the_results": {"notes": ["With 2% less and more volume (steps of 0.02 in ln V), and the shape and atoms relaxed, in the same magnetic order, the pressure changes by +5.45 and −5.02 GPa, which is a bulk modulus of 262 GPa. Each 1% of volume changes a by 0.37%, b by 0.28% and c by 0.40%, and the angles too.", "The integral of the spin density's size, which is 1.43 μB per atom, changes by −2.72% when squeezed and by +2.27% when stretched, so d ln m/d ln V is 1.25. The net moment changes by −0.067 and +0.055 μB per formula unit."]}, "run_times": {"this_property": ["r²SCAN relaxation in a fixed cell, 9 runs (4 atoms, 4,096 k-points, spin-polarised): from 25 s (1 step) to 60 s (4 steps) on 16 vCPUs (AMD EPYC), summing to 6.5 min."]}}